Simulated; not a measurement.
{"formula": "Cr2RuIr9", "space_group": "P4/mmm", "property": "magnetic ground state among collinear orders", "method": {"name": "r²SCAN", "program": "dft", "known_error": "On metals of V to Ni other than oxides and halides in our tests, it told rightly whether a magnet has a net moment or is an antiferromagnet in 82 of 96, made strong magnets' net moments 14% too large on average, and gave moments to 13 of 22 that have no magnetic order. Its competing phases and elements may have used any of our builds. Put on one zero, their energies agreed within 0.13 meV per atom in nine of ten, but about one magnetic run in fifty ended in another state."}, "notes": ["The moments are spins alone, and a site's is that within a sphere whose radius is about 0.4 of its atom's shortest bond.", "A label such as Ir2 counts that element's sites, in the structure's order.", "The values with spin–orbit coupling rest on a further run, with no atom moved and the spins started along c. All the others leave it out.", "r²SCAN puts the magnetic metals Cr, Fe and Co too low in energy beside many of their compounds, so one that has been made can seem unstable, most of all where that element is among its competing phases.", "Plain r²SCAN's moments in the antiferromagnetic metals that we tested were about right where the measured ones are large, but 1 to 2 μB too high where those are about 2 μB or less. Plain r²SCAN also gives moments, small or large, to many metals that have no magnetic order."], "caution": "Some of these results are doubtful; see the notes after them.", "structure": {"cell": {"a": 3.813, "c": 11.469}, "sites": [["Cr", "2g", 0, 0, 0.337], ["Ru", "1a", 0, 0, 0], ["Ir", "1c", 0.5, 0.5, 0], ["Ir", "2e", 0, 0.5, 0.5], ["Ir", "2h", 0.5, 0.5, 0.3333], ["Ir", "4i", 0, 0.5, 0.1665]], "relaxed_in": "r²SCAN", "starting_structure": "a calculated one from the Alexandria database"}, "values": {"magnetic_order": "antiferromagnetic", "kind_of_order_is_decided_in_this_method": true, "net_moment_μB_per_formula_unit": 0.0, "site_moments_μB": {"Cr": [2.5, -2.5], "Ir2": [0.3, -0.3], "Ir3": [0.24, -0.24], "Ir4": [0.16, -0.16]}, "with_spin_orbit": {"sizes_of_spin_moments_μB": {"Cr": 2.48, "Ir": {"from": 0.0, "to": 0.3}}}, "without_it_on_the_same_k_points": {"sizes_of_spin_moments_μB": {"Cr": 2.47, "Ir": {"from": 0.0, "to": 0.3}}}, "list_of_orders": [{"order": "the ground state's order (spins opposed in none of the Cr–Cr pairs at 3.74 Å, none at 3.81 Å and all at 7.73 Å)", "energy_meV_per_magnetic_atom": -1.0}, {"order": "parallel spins", "energy_meV_per_magnetic_atom": 0}, {"order": "spins opposed in all of the Cr–Cr pairs at 3.74 Å, all at 3.81 Å and none at 7.73 Å", "energy_meV_per_magnetic_atom": 74}, {"order": "spins opposed in all of the Cr–Cr pairs at 3.74 Å, all at 3.81 Å and all at 7.73 Å", "energy_meV_per_magnetic_atom": 90}]}, "ground_state": {"method": "r²SCAN", "program": "dft", "energy_above_hull_meV_per_atom": 5}, "notes_on_the_results": {"notes": ["By their coarse meshes of k-points, the list's energies can be several meV off.", "Spins are parallel out to 7.63 Å, and opposed in all of the Cr–Cr pairs at 7.73 Å and in none at 8.49 Å. The spins form (001) layers 3.7 to 7.7 Å apart, two up and two down.", "This is the lowest state found from 14 collinear starts. The list's distances and energies, per Cr, are from rougher runs with fewer k-points, on the structure relaxed from parallel spins. With the full k-points, and relaxed only where that promised a gain, this state lies 10.3 meV per Cr below parallel spins. Relaxing this order promised next to no gain, so its structure is the one to which the parallel start relaxed. The list leaves out further states, from +108 up."]}}